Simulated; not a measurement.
{"film": "amorphous Ga₂O₃", "defect": "one H in an oxygen vacancy", "series": "Single H atoms in oxygen vacancies in amorphous Ga₂O₃, from site to site", "method": "Plane-wave PAW DFT in our DFT code, at the one k-point (¼, ¼, ¼) and at the film's own fixed lattice. r²SCAN found the structures, with the middle of a smooth cutoff at 330 eV in the searches and then at 540 eV. HSE06, DD-PBE0 and HISS are single points at those structures, at 510 eV. DD-PBE0 has 1/ε∞ = 0.307 of exact exchange, by the film's calculated ε∞, and HISS is a double range-separated hybrid. An even number of electrons was relaxed without spin, and then tested for a lower magnetic state in r²SCAN, but in the hybrids only at saddles with a narrow gap. \"HSE06, relaxed\" is no single point, but has each structure converged again in HSE06. At each charge DFT relaxed starting structures about the site, and for a full shell that stayed there a learned potential proposed more. The lowest form at the site was taken, which needn't be the lowest in the cell. Where hops were searched, it then settled, step by step, into any lower minimum that it reaches with its electrons kept, either over less than 0.2 eV or, if that minimum is no hop away, by a way no higher than its lowest hop. Values are for the settled form unless they say otherwise. Only forms with the H on metal were searched, and a hydroxyl beside trapped electrons may lie lower. Further electrons count as the defect's if a metal within 4.2 Å of the H has a good share of them, so their trap may be a new bond beside it. Some starts at −1 moved metals or an O by 1 to 3 Å to make room for one, and how fast such a form arises is unknown. The learned potential followed up only the first round of those starts, and only where that gave a new or lower form. A formation energy has the Fermi level at the conduction edge, counts O from ½O₂ and H from ½H₂ at rest, and has Kumagai and Oba's correction for a charge's images. A level (q/q′) is the Fermi level at which those charges tie. Levels are counted from the same method's conduction edge in the perfect cell, with its atoms at rest, so a negative one is in the gap and a positive one in the band. That edge is at Γ, from a 2×2×2 mesh. Electrons that spread over more than a quarter of the atoms are the band's, and give no value. Atoms' shares and charges, lengths and harmonic wavenumbers are r²SCAN's. A free energy adds the ideal gas and three modes for each atom that comes or goes, and no other change in the film's vibrations or edges. To see whether the glass itself had relaxed, each full shell's form was undone, with any missing O put back in the best of up to 25 holes. A form one hop away wasn't, and may include such a gain. It's the end of one of the lowest few hops, and others may end lower. In, Ga and Zn count as bonded to O within 2.65, 2.35 and 2.5 Å, and to H within 2.45, 2.2 and 2.25. A bond to O is broken or made if it passes that by 0.15 Å on both sides. Coordinates are in Å from the O, the vacant site, the H or the middle of two H.", "film's_making": "The film is modelled by 8 cubic, periodic and stoichiometric cells of 180 atoms, with no surface and no hydrogen of their own. A learned potential cooled each from a melt, at 10 K/ps from 1,900 to 700 K, at no pressure. r²SCAN relaxed the cells to zero pressure, though a cube keeps a shear stress of about 1 GPa, and aged them: it put a vacancy (neutral, and +2) or a proton at each O, or a hydride beside each metal atom, relaxed, undid that and relaxed again, and kept any form that was over 0.04 eV lower with no O–O or metal–metal bond. A wider search can still find lower ones. A sputtered or ALD film isn't made so, and its structure may differ.", "known_errors": "At 34 sites r²SCAN's search was repeated with twice the effort and another seed. Of their 60 forms, 49 kept their energy within 0.05 eV. Seven came out lower, by up to 0.4 eV (about 30% of r²SCAN's gap), and four higher, by up to 0.75. Forms in five compositions were relaxed again in cells eight times as large, in r²SCAN at the lower cutoff and with no new search. Some bare vacancies then gave their electrons to the band, and fell by 0.4 to 1.5 eV (30% of r²SCAN's gap or more), so the small cell can hold forms that a film wouldn't. They were all three neutral ones whose filled level lay within 0.3 eV of the conduction edge, three of 13 from there to 0.7, and seven of nine at +1 within 0.6, but none of 13 deeper forms. With electrons kept at the defect, 39 levels moved by 0.05 eV (root mean square; 4% of that gap), and 81 formation energies by 0.06, but 20 others, in which more than five atoms move over 0.5 Å, by 0.18 (15%). At the same structures, 16 r²SCAN levels differed in VASP by 0.04 eV, and 40 formation energies by 0.07 (root mean squares; 3 and 5% of the gap). From each method's conduction edge, 29 levels lay on average 0.57 eV higher in r²SCAN than in the RPA with G₀W₀'s edge, and 0.40 higher in HSE06 (19 and 14% of G₀W₀'s gap). DD-PBE0's and HISS's differed from the RPA's by 2 and 5% of it (root mean squares), though their gaps are 17% wider. Those tests were made before starts that rearrange the film were added at −1. With about twice the starts, that form's energy then stayed within 0.05 eV at 11 of 16 sites, fell at two, by up to 0.7 eV (about half of r²SCAN's gap), and rose at three, by up to 0.5. In cells eight times as large, 20 forms with two electrons trapped beside one H were relaxed again too. Five of the nine whose filled level lay over r²SCAN's conduction edge or within 0.3 eV of it gave them to the band, but none of 11 deeper ones. With their electrons kept, their levels moved by 0.05 eV (root mean square; 3% of r²SCAN's gap). ", "lab_check": "We found no measured thermodynamic level or formation energy of this defect in an amorphous film, so those and their trends with composition are unchecked. In crystalline ZnO, r²SCAN makes H on an O site a shallow donor, as is observed. Five of hydrogen's harmonic wavenumbers in crystalline ZnO and In₂O₃ were 5.3% from measured ones in r²SCAN (root mean square, with the stretches' anharmonicity taken out), which just misses our bar of 5%. This defect's two were 8% low and 5% high. HSE06's gap of amorphous InGaZnO₄ is 21% under measured ones, and DD-PBE0's and HISS's are 8 to 9% over.", "cell": {"atoms": "Ga72 O108", "side_Å": 12.91, "film's_density_g/cm³": 5.26}, "site": "cell 6, site 112 (Ga3), an O that was chosen at random, apart from its cell's others", "that_O_in_the_perfect_film": {"its_metals_(and_how_many_O_each_has)": "Ga at 1.83 Å (4 O), Ga at 1.90 Å (5 O), Ga at 1.93 Å (5 O)", "Bader_charge_e": -1.33, "electron's_potential_energy_over_the_mean_at_O_eV": -0.13, "atoms_within_3.5_Å_xyz": "O 0.00 0.00 0.00; Ga -0.48 1.27 1.23; Ga -0.93 -0.94 -1.37; Ga 1.49 -1.24 -0.03; O 0.60 -2.17 -1.36; O -0.02 -0.09 -2.84; O 1.93 -1.11 1.78; O -2.49 0.08 -1.59; O 2.68 -0.38 -1.21; O -2.32 1.49 1.13; O 0.81 1.27 2.57; O -1.14 -0.91 2.60; Ga -3.26 0.43 0.01; Ga 1.83 -0.13 -2.84; O -1.91 -2.59 -1.13; O -0.47 3.19 1.15; Ga 2.53 0.60 2.30"}, "cell's_gap_eV": {"r²SCAN": 2.29, "HSE06": 3.44, "DD-PBE0": 4.73, "HISS": 4.48, "HSE06, relaxed": 3.45}, "calculated_static_permittivity_in_the_correction": 11.1, "charges": [{"charge": "+1", "starting_structures": "29", "hydrogen_is": "H on metal", "hydrogen": [{"nearest_O_Å": 2.786, "its_metals": "Ga at 1.56 Å (3 O)", "Bader_charge_e": -0.42}], "from_the_chosen_site_Å": 0.65, "film's_change": {"furthest_move": "O by 0.53 Å", "move_over_0.5_Å": "1 O and 1 Ga", "bonds_broken": "4 Ga–O", "bonds_made": "1 Ga–O"}, "atoms_within_3.5_Å_xyz": "H 0.00 0.00 0.00; Ga -0.53 0.92 1.15; Ga 1.48 -2.01 0.05; Ga -1.28 -1.64 -1.55; O 0.60 0.76 2.61; O -0.25 -0.61 -2.74; O 0.22 -2.62 -1.05; O -2.39 0.96 1.19; O 2.46 -0.94 -1.11; O 1.72 -1.66 1.80; O -2.66 -0.44 -1.44; O 2.15 2.02 -1.03; O -0.18 2.16 -2.28; O -0.66 2.78 1.35; Ga 1.62 -0.62 -2.74; Ga 2.29 0.02 2.36; Ga -3.39 -0.17 0.22; O -1.36 -1.65 2.67", "H's_wavenumbers_cm⁻¹": [1888, 683, 550], "formation_energy_eV": {"r²SCAN": 4.54, "HSE06": 4.59, "DD-PBE0": 5.12, "HISS": 5.0, "HSE06, relaxed": 4.65}, "of_which_the_images'_correction_in_r²SCAN_eV": 0.1, "a_lower_form_one_hop_away": {"hop": "from H on metal to a hydroxyl", "barrier_in_r²SCAN_eV": 0.86, "formation_energy_eV": {"r²SCAN": 4.26, "HSE06": 4.25, "DD-PBE0": 4.81, "HISS": 4.76, "HSE06, relaxed": 4.31}}, "to_add_for_a_free_energy_eV": {"for its O, against 0.2 bar of O₂": {"100 °C": -0.4}, "for its H, against 0.05 bar of H₂": {"100 °C": 0.31}, "note": "Those two gases can't be in equilibrium together. In H₂, water sets a far lower potential for O, which wasn't calculated."}}, {"charge": "0", "starting_structures": "12, of which 1 gave electrons to the conduction band and 1 trapped their charge elsewhere in the film", "hydrogen_is": "H on metal", "hydrogen": [{"nearest_O_Å": 2.604, "its_metals": "Ga at 1.62 Å (4 O), Ga at 2.12 Å (3 O)", "Bader_charge_e": -0.45}], "trapped_electrons": {"of_the_highest_filled_level": "Ga with 3 O has 39% (and gains 0.61 e)"}, "from_the_chosen_site_Å": 0.38, "film's_change": {"furthest_move": "Ga by 0.72 Å", "move_over_0.5_Å": "2 Ga and 3 O", "bonds_broken": "5 Ga–O", "bonds_made": "2 Ga–O"}, "trapped_electrons'_Kohn–Sham_level_eV": {"r²SCAN": -0.3, "HSE06": -0.86, "DD-PBE0": -1.98, "HISS": -1.49, "HSE06, relaxed": -0.96}, "formation_energy_eV": {"r²SCAN": 5.1, "HSE06": 4.96, "DD-PBE0": 4.97, "HISS": 5.0, "HSE06, relaxed": 4.99}}, {"charge": "−1", "starting_structures": "54, of which 7 gave electrons to the conduction band, 3 trapped their charge elsewhere in the film and 2 went to another place or bonding", "hydrogen_is": "H on metal", "hydrogen": [{"nearest_O_Å": 2.533, "its_metals": "Ga at 1.52 Å (3 O)", "Bader_charge_e": -0.34}], "trapped_electrons": {"of_the_highest_filled_level": "Ga with 3 O has 24% (and gains 0.77 e), Ga with 4 O has 16% (and gains 0.50 e)", "closest_of_those_metals": "Ga–Ga at 2.40 Å, against 2.78 in the perfect film"}, "from_the_chosen_site_Å": 1.54, "film's_change": {"furthest_move": "O by 0.62 Å", "move_over_0.5_Å": "1 O", "bonds_broken": "1 Ga–O", "bonds_made": "2 Ga–O"}, "atoms_within_3.5_Å_xyz": "H 0.00 0.00 0.00; Ga -0.80 0.26 1.27; O -0.40 1.28 -2.15; O 2.14 1.03 -0.95; O 0.28 -0.09 2.76; Ga -1.35 -2.40 -0.82; O -1.08 2.06 1.70; Ga 0.83 -2.80 0.12; O -2.67 0.14 1.28; O 2.14 -1.84 -0.93; O -0.48 -1.62 -2.47; Ga -1.32 2.63 -1.27; Ga 1.95 -0.88 2.47; O 3.05 0.06 1.28; Ga 2.72 1.85 0.55; Ga -1.17 -0.06 -3.15; Ga 1.37 -1.66 -2.61; Ga 1.54 1.55 -2.66; O -2.90 -1.41 -1.31; O 1.29 -2.56 1.98", "H's_wavenumbers_cm⁻¹": [2103, 617, 578], "trapped_electrons'_Kohn–Sham_level_eV": {"r²SCAN": -1.18, "HSE06": -1.93, "DD-PBE0": -3.08, "HISS": -2.61, "HSE06, relaxed": -1.94}, "formation_energy_eV": {"r²SCAN": 4.58, "HSE06": 4.21, "DD-PBE0": 3.77, "HISS": 4.17, "HSE06, relaxed": 4.2}, "of_which_the_images'_correction_in_r²SCAN_eV": 0.08, "to_add_for_a_free_energy_eV": {"for its O, against 0.2 bar of O₂": {"100 °C": -0.4}, "for its H, against 0.05 bar of H₂": {"100 °C": 0.32}, "note": "Those two gases can't be in equilibrium together. In H₂, water sets a far lower potential for O, which wasn't calculated."}}], "level_(+1/−1)_from_the_conduction_edge_eV": {"r²SCAN": 0.02, "HSE06": -0.19, "DD-PBE0": -0.67, "HISS": -0.42, "HSE06, relaxed": -0.23}, "that_level_with_the_lower_forms_one_hop_away_eV": {"r²SCAN": 0.16, "HSE06": -0.02, "DD-PBE0": -0.52, "HISS": -0.3, "HSE06, relaxed": -0.06}, "stable_charge_at_the_conduction_edge,_before_any_hop": {"r²SCAN": "+1", "HSE06": "−1", "DD-PBE0": "−1", "HISS": "−1", "HSE06, relaxed": "−1"}, "those_methods_agree_on_it": false, "formation_energy_of_this_site's_vacancy_with_no_H,_before_any_settling_elsewhere,_by_charge_eV": {"+2": {"r²SCAN": 5.91, "HSE06": 6.19, "DD-PBE0": 7.34, "HISS": 7.22, "HSE06, relaxed": 6.36}, "0": {"r²SCAN": 4.4, "HSE06": 4.18, "DD-PBE0": 4.26, "HISS": 4.45, "HSE06, relaxed": 4.21}}, "energy_of_filling_it_from_H₂,_for_each_H,_with_electrons_at_the_conduction_edge_eV": {"from charge 0 to +1": {"r²SCAN": 0.14, "HSE06": 0.41, "DD-PBE0": 0.86, "HISS": 0.56, "HSE06, relaxed": 0.44}, "from charge +2 to +1": {"r²SCAN": -1.37, "HSE06": -1.6, "DD-PBE0": -2.22, "HISS": -2.22, "HSE06, relaxed": -1.71}}, "notes": ["At charge 0, in r²SCAN, the highest filled level lies over the conduction edge or within 0.6 eV of it, so in a larger cell the band may take its electrons.", "At charge −1, a start in which the vacancy or its H went to another place or bonding lay 0.4 eV lower in the search."], "note_on_the_runs": "A run of rough relaxations has up to four, with the time of all and the steps of the longest.", "run_times": ["rough r²SCAN relaxations of a search, in our DFT code, 20 runs (180 atoms): 61 to 617 s each on 8 vCPUs (AMD EPYC, Intel Xeon).", "relaxations with a learned potential, and not DFT, 2 runs (180 atoms): 7 to 9 s each on one shared H100.", "rough r²SCAN relaxations of a search, in our DFT code, 18 runs (180 atoms): 242 to 941 s each on 4 vCPUs (AMD EPYC, Intel Xeon).", "r²SCAN relaxation and single point, in our DFT code, 5 runs (180 atoms): 172 to 876 s each on 8 vCPUs (AMD EPYC, Intel Xeon).", "single points in HSE06, DD-PBE0, HISS, with the search for lower states, in our DFT code, 3 runs (180 atoms): 37 to 54 s each on one H200.", "HSE06 relaxation and single point, in our DFT code, 3 runs (180 atoms): 19 to 27 s each on one H200.", "r²SCAN force constants by finite differences, in our DFT code, 3 runs (180 atoms): 292 to 321 s each on 8 vCPUs (AMD EPYC).", "single points in HSE06, DD-PBE0, HISS, with the search for lower states, in our DFT code (180 atoms): 83 s on one H100.", "HSE06 relaxation and single point, in our DFT code (180 atoms): 41 s on one H100.", "the molecule O₂ in each method, in our DFT code (2 atoms): 46 s on one H200.", "the molecule H₂ in each method, in our DFT code (2 atoms): 47 s on one H200.", "single points in r²SCAN, HSE06, DD-PBE0, HISS, with the search for lower states, in our DFT code (180 atoms): 147 s on one H200.", "single points in HSE06, with the search for lower states, in our DFT code (180 atoms): 38 s on one H200."]}